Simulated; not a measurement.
{"formula": "RbBe2F5", "space_group": "C2", "property": "infrared spectrum", "method": {"name": "r²SCAN, from the harmonic vibrations at Γ and the Born charges", "program": "dft", "known_error": "In our tests of r²SCAN on 200 measured infrared and Raman lines of 41 crystals, half of the frequencies were within 1.6% and nine in ten within 7%, soft ones worst, but no intensity was compared with a measurement."}, "notes": ["By symmetry, the optical modes are 10A + 11B, seen in both Raman and infrared spectra.", "Only a few kinds of bond are examined in naming a mode's motion, so it may also stretch others.", "The lines are at their harmonic, transverse frequencies. Stability away from Γ wasn't calculated. Intensities are areas, averaged over directions and for a mole of the formula as it's written. A relative one has the largest as 100. Brackets give the direction of the field that is absorbed. Only the main shares of the kinetic energy are given.", "The remaining notes are on the crystal's structure and ground state.", "The gap of a halide in r²SCAN is typically 25 to 35% too narrow, by our tests."], "caution": "Some of these results are doubtful; see the notes after them.", "values": {"infrared_active_lines": 21, "strongest_line_cm-1": 938, "its_intensity_km_per_mol": 888, "total_intensity_km_per_mol": 2924, "highest_polar_longitudinal_frequency_cm-1": 1050, "lines": [{"frequency_cm-1": 58, "symmetry": "A (∥ b)", "relative_intensity": 0, "raman_active": true, "kinetic_energy": "F 76%, Rb 20%"}, {"frequency_cm-1": 77, "symmetry": "B (⊥ b)", "relative_intensity": 0, "raman_active": true, "kinetic_energy": "F 65%, Rb 29%"}, {"frequency_cm-1": 87, "symmetry": "B (⊥ b)", "relative_intensity": 4, "raman_active": true, "kinetic_energy": "Rb 57%, F 38%"}, {"frequency_cm-1": 109, "symmetry": "A (∥ b)", "relative_intensity": 4, "raman_active": true, "kinetic_energy": "F 60%, Rb 36%"}, {"frequency_cm-1": 111, "symmetry": "B (⊥ b)", "relative_intensity": 4, "raman_active": true, "kinetic_energy": "F 70%, Rb 27%"}, {"frequency_cm-1": 185, "symmetry": "A (∥ b)", "relative_intensity": 0, "raman_active": true, "kinetic_energy": "F 97%"}, {"frequency_cm-1": 220, "symmetry": "B (⊥ b)", "relative_intensity": 1, "raman_active": true, "kinetic_energy": "F 98%"}, {"frequency_cm-1": 225, "symmetry": "A (∥ b)", "relative_intensity": 0, "raman_active": true, "kinetic_energy": "F 95%"}, {"frequency_cm-1": 274, "symmetry": "B (⊥ b)", "relative_intensity": 0, "raman_active": true, "kinetic_energy": "F 100%"}, {"frequency_cm-1": 337, "symmetry": "A (∥ b)", "relative_intensity": 2, "raman_active": true, "kinetic_energy": "F 95%"}, {"frequency_cm-1": 389, "symmetry": "B (⊥ b)", "relative_intensity": 5, "raman_active": true, "kinetic_energy": "F 88%"}, {"frequency_cm-1": 389, "symmetry": "A (∥ b)", "relative_intensity": 0, "raman_active": true, "kinetic_energy": "F 84%, Be 16%"}, {"frequency_cm-1": 424, "symmetry": "B (⊥ b)", "relative_intensity": 7, "raman_active": true, "kinetic_energy": "F 81%, Be 19%"}, {"frequency_cm-1": 441, "symmetry": "A (∥ b)", "relative_intensity": 9, "raman_active": true, "kinetic_energy": "F 81%, Be 19%"}, {"frequency_cm-1": 643, "symmetry": "B (⊥ b)", "relative_intensity": 3, "raman_active": true, "kinetic_energy": "F 97%", "motion": "stretches Be–F"}, {"frequency_cm-1": 691, "symmetry": "B (⊥ b)", "relative_intensity": 88, "raman_active": true, "kinetic_energy": "Be 62%, F 38%", "motion": "stretches Be–F"}, {"frequency_cm-1": 713, "symmetry": "A (∥ b)", "relative_intensity": 73, "raman_active": true, "kinetic_energy": "Be 64%, F 36%", "motion": "stretches Be–F"}, {"frequency_cm-1": 774, "symmetry": "A (∥ b)", "relative_intensity": 14, "raman_active": true, "kinetic_energy": "Be 94%", "motion": "stretches Be–F"}, {"frequency_cm-1": 784, "symmetry": "B (⊥ b)", "relative_intensity": 7, "raman_active": true, "kinetic_energy": "Be 92%", "motion": "stretches Be–F"}, {"frequency_cm-1": 938, "symmetry": "B (⊥ b)", "relative_intensity": 100, "raman_active": true, "kinetic_energy": "Be 79%, F 21%", "motion": "stretches Be–F"}, {"frequency_cm-1": 969, "symmetry": "A (∥ b)", "relative_intensity": 7, "raman_active": true, "kinetic_energy": "Be 78%, F 22%", "motion": "stretches Be–F"}]}, "structure": {"cell": {"a": 8.184, "b": 4.474, "c": 6.157, "beta": 94.76}, "sites": [["Rb", "2a", 0, 0, 0], ["Be", "4c", 0.1657, 0.5839, 0.5885], ["F", "2b", 0, 0.7378, 0.5], ["F", "4c", 0.1622, 0.4804, 0.8179], ["F", "4c", 0.1967, 0.3265, 0.4248]], "relaxed_in": "r²SCAN", "starting_structure": "a calculated one from the Materials Project"}, "ground_state": {"method": "r²SCAN", "program": "dft", "energy_above_hull_meV_per_atom": 0, "magnetic_order": "none"}, "notes_on_the_results": {"notes": ["The second strongest line, at 691 cm⁻¹, is 88% as strong as the strongest, so a small error could make them change places.", "The Born charges, as means over directions and each element's atoms, are 1.21 for Rb, 1.80 for Be and −0.96 for F. A line's dipole needn't follow from the mean Born charges, since their principal values run from −1.46 to −0.63 for F.", "The remaining notes are on the crystal's structure and ground state.", "The crystal's relaxation began in space group P1 with 8 atoms in the primitive cell, and ended within 0.03 Å of the higher symmetry of space group C2."]}, "run_times": {"this_property": ["r²SCAN DFPT Γ-point phonons, permittivity and Born charges with their ground state (8 atoms, 90 k-points, further k-points of its own for the field's response): 18 s on 16 vCPUs (AMD EPYC)."]}}